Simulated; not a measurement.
{"formula": "C20H28Br2N8", "space_group": "P-1", "property": "band gap", "method": {"name": "HSE06, without phonons or spin–orbit coupling, but for the values that name the coupling", "program": "dft", "known_error": ""}, "notes": ["Coordinates of k are in the reciprocal axes of the conventional cell."], "values": {"band_gap_eV": 3.78, "gap_type": "indirect", "valence_top_at": "zone-boundary point k = (0.5, 0, 0)", "conduction_bottom_at": "zone-boundary point k = (0.5, 0.5, 0.5)", "least_direct_gap_eV": 3.81, "least_direct_gap_at": "zone-boundary point k = (0.5, 0.5, 0.5)", "band_gap_with_spin_orbit_eV": 3.78}, "structure": {"cell": {"a": 4.476, "b": 5.608, "c": 21.523, "alpha": 86.76, "beta": 84.84, "gamma": 80}, "sites": [["C", "2i", 0.009, 0.2148, 0.4642], ["C", "2i", 0.0265, 0.3223, 0.1654], ["C", "2i", 0.0595, 0.7588, 0.2973], ["C", "2i", 0.0747, 0.3601, 0.7532], ["C", "2i", 0.119, 0.0022, 0.0867], ["C", "2i", 0.1643, 0.4575, 0.212], ["C", "2i", 0.2061, 0.792, 0.4857], ["C", "2i", 0.2182, 0.006, 0.4497], ["C", "2i", 0.2623, 0.1274, 0.1335], ["C", "2i", 0.4503, 0.0096, 0.398], ["H", "2i", 0.0135, 0.3807, 0.4361], ["H", "2i", 0.0483, 0.122, 0.0471], ["H", "2i", 0.0716, 0.0808, 0.8929], ["H", "2i", 0.0776, 0.5494, 0.8701], ["H", "2i", 0.157, 0.7612, 0.81], ["H", "2i", 0.1791, 0.6225, 0.3287], ["H", "2i", 0.2141, 0.8793, 0.2775], ["H", "2i", 0.1809, 0.2194, 0.7856], ["H", "2i", 0.253, 0.4539, 0.7307], ["H", "2i", 0.2762, 0.3276, 0.2461], ["H", "2i", 0.3417, 0.5483, 0.1875], ["H", "2i", 0.3599, -0.0052, 0.1687], ["H", "2i", 0.3677, 0.6311, 0.4735], ["H", "2i", 0.4486, 0.2096, 0.1099], ["N", "2i", 0.1808, 0.0928, 0.665], ["N", "2i", 0.2818, 0.8623, 0.6797], ["N", "2i", 0.3397, 0.1822, 0.6175], ["N", "2i", 0.4839, 0.2062, 0.3601], ["Br", "2i", 0.4073, 0.7303, 0.0497]], "relaxed_in": "r²SCAN+rVV10", "starting_structure": "a measured one from the Crystallography Open Database"}, "ground_state": {"method": "r²SCAN+rVV10", "program": "dft", "energy_above_hull_meV_per_atom": 238, "band_gap_eV": 3.09, "magnetic_order": "none"}, "notes_on_the_results": {"notes": ["Spin–orbit coupling doesn't change the gap in r²SCAN on this structure, and so is taken not to change HSE06's.", "The remaining notes are on the crystal's structure and ground state.", "Its volume ends 5% smaller than in the measured structure from which it began. The calculation leaves out thermal and zero-point expansion."]}, "run_times": {"this_property": ["HSE06 single point with band energies (58 atoms, 18 k-points, bands at 6 k-points): 35 s on 32 vCPUs (Intel Xeon).", "r²SCAN single point, 2 runs (58 atoms): 9 s (20 k-points) and 27 s (84 k-points) on 16 vCPUs (Intel Xeon).", "r²SCAN single point with band energies, 3 runs (58 atoms, 20 k-points): from 25 s (bands at 30 k-points) to 49 s (bands at 95 k-points) on 16 vCPUs (Intel Xeon), summing to 1.8 min.", "r²SCAN+SOC single point with band energies (58 atoms, 20 k-points, with a search for the band edges over many further k-points): 42 s on 16 vCPUs (Intel Xeon).", "Together these used 67 vCPU-minutes.", "Of these, the runs added for a study of the band edges with spin–orbit coupling (methods run: r²SCAN, r²SCAN+SOC) used 49 vCPU-minutes.", "A calculation may also rest on runs that weren't added for it."]}}